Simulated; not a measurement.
{"formula": "Ta2Ge", "space_group": "Pnma", "property": "surface energy and work function", "of": {"face": "(1 0 0)", "termination": "half a plane of Ge, with Ta at 0.75 Å beneath it as cut"}, "method": {"name": "r²SCAN on a slab", "program": "dft", "known_error": "In our r²SCAN tests, work functions were 0.2 eV too low on average and up to 0.7 (37 faces of 16 crystals), and five elements' mean surface energies within 21% of measurement; compounds' are untested."}, "notes": ["The surface stress is rough: in our test on one face of a metal, it went from 0.8 to 1.9 N/m with the mesh and the thickness.", "The cut leaves half of one plane on each side, and a face that ends in a whole plane can have very different values.", "The cut breaks 30.3 Ta–Ge (2.58 to 2.97 Å) and 20.2 Ta–Ta (2.92 to 3.38 Å) bonds per nm², for the two new faces together.", "The slab is bare and stoichiometric. A learned potential (PET-OMat) chose its cut and starting positions, from which r²SCAN relaxed it. A reconstruction may have been missed, and no other thickness was tried.", "The values leave out spin–orbit coupling."], "values": {"surface_energy_J_per_m2": 2.57, "work_function_eV": 4.5, "tensile_surface_stress_averaged_over_directions_N_per_m": 4.4, "outer_atoms_move_out_from_slab_middle_A": {"Ge": {"least": -0.15, "greatest": 0.01}}}, "structure": {"cell": {"a": 6.804, "b": 3.522, "c": 8.443}, "sites": [["Ta", "4c", 0.0444, 0.25, 0.169], ["Ta", "4c", 0.1393, 0.25, 0.563], ["Ge", "4c", 0.2493, 0.25, 0.8584]], "relaxed_in": "r²SCAN", "starting_structure": "a calculated one from the Open Quantum Materials Database", "slab": {"atoms": 48, "thickness_A": 13.6, "surface_cell": {"a": 7.04, "b": 8.44, "gamma": 90.0}}}, "ground_state": {"method": "r²SCAN", "program": "dft", "energy_above_hull_meV_per_atom": 6, "magnetic_order": "none"}, "notes_on_the_results": {"notes": ["Another cut of this face gives 2.75 J/m², as the mean of its two sides."]}, "run_times": {"this_property": ["The learned potential PET-OMat, first guess at the structure, which DFT may not use (12 atoms): 12 s on 4 vCPUs (AMD EPYC).", "The learned potential PET-OMat, screening and relaxations of candidate slabs, 3 runs (at most 112 atoms): from 42 s (1 face) to 3.4 min (14 faces) on 16 vCPUs (AMD EPYC), summing to 4.8 min.", "r²SCAN relaxation in a fixed cell, 3 runs (cell with vacuum): from 63 s (24 atoms, 55 k-points, 6 steps) to 2.1 min (48 atoms, 30 k-points, 7 steps) on 16 vCPUs, summing to 4.8 min.", "r²SCAN relaxation in a fixed cell (24 atoms, 66 k-points, cell with vacuum, 5 steps): 83 s on 4 vCPUs (AMD EPYC 9R45).", "r²SCAN single point (60 atoms, 42 k-points, cell with vacuum): 5 s on one H100 GPU.", "r²SCAN single point (24 atoms, 128 k-points, cell with vacuum): 90 s on 4 vCPUs (AMD EPYC 9R45).", "r²SCAN single point, 4 runs: from 25 s (12 atoms, 1,120 k-points) to 93 s (48 atoms, 56 k-points, cell with vacuum) on 16 vCPUs (AMD EPYC), summing to 3.3 min.", "r²SCAN single point, 2 runs (12 atoms): 40 s (1,024 k-points) and 77 s (1,134 k-points) on 4 vCPUs (Intel Xeon 6975P-C).", "Together these used 3.8 vCPU-hours and 5 s of an H100.", "These runs were for 4 cuts of its faces together."]}}